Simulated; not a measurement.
{"formula": "MoF5", "space_group": "C2/m", "property": "relaxed structure and ground state", "method": {"name": "r²SCAN", "program": "ABINIT 10.8.3", "in_general": "The crystal is relaxed with density functional theory in ABINIT, a plane-wave PAW code, using r²SCAN, a meta-GGA functional, with spin. DFT starts from a learned potential's guess (PET-MAD or PET-OMat) where that lies near the starting structure, and from the starting structure too where the guess goes far. A few collinear magnetic orders are tried wherever a moment survives, and the relaxation keeps the starting symmetry unless such an order lowers it. All this is at 0 K, for perfectly ordered crystals, without zero-point energy, spin–orbit coupling, a Hubbard U or long-range dispersion forces. ABINIT's PAW files are the JTH set, which was made with PBE.", "caveats": ["With this program's PAW files, the formation energies of some oxides, nitrides and fluorides lay 0.04 to 0.07 eV per atom from another program's in tests."]}, "values": {"volume_Å3_per_atom": 14.59, "density_g_per_cm3": 3.62, "formation_energy_eV_per_atom": -2.665, "band_gap_eV": 0.78, "least_direct_gap_eV": 0.78, "magnetic_order": "ferrimagnetic", "net_spin_moment_μB_per_formula_unit": 0.0, "largest_atomic_spin_moment_μB": 0.49}, "structure": {"cell": {"a": 9.598, "b": 14.302, "c": 5.137, "beta": 96.85}, "sites": [["Mo", "4g", 0, 0.204, 0], ["Mo", "4i", 0.2579, 0, 0.7525], ["F", "4i", 0.1334, 0, 0.4568], ["F", "4i", 0.331, 0, 0.0956], ["F", "8j", 0.1046, 0.1844, 0.314], ["F", "8j", 0.1159, 0.2932, 0.8818], ["F", "8j", 0.1269, 0.1019, 0.8717], ["F", "8j", 0.1282, 0.4075, 0.3531]], "relaxed_in": "r²SCAN", "starting_structure": "a calculated one from the Materials Project", "before_relaxation": {"space_group": "C2/m", "cell": {"a": 9.505, "b": 14.109, "c": 5.052, "beta": 96.62}, "sites": [["Mo", "4g", 0, 0.2069, 0], ["Mo", "4i", 0.2596, 0, 0.7422], ["F", "4i", 0.1328, 0, 0.4434], ["F", "4i", 0.3372, 0, 0.0886], ["F", "8j", 0.1055, 0.1878, 0.3192], ["F", "8j", 0.1186, 0.2966, 0.8807], ["F", "8j", 0.1272, 0.1024, 0.8696], ["F", "8j", 0.1272, 0.4053, 0.3667]]}}, "notes_on_the_results": {"notes": ["Relaxed MoF₅: space group C2/m, 24 atoms in the primitive cell, 14.59 Å³ per atom, 3.62 g/cm³", "Neighbours: Mo1 has 6 F (2 at 1.82, 2 at 1.84 and 2 at 2.06 Å) [MoF₆ octahedron, uneven bonds, angles 84 to 96°]. Mo2 has 6 F (2 at 1.82, 2 at 1.84 and 2 at 2.06 Å) [MoF₆ octahedron, uneven bonds, angles 83 to 96°]. F1, F2, F3, F4 and F6 have 1 Mo at 1.82 to 1.84 Å. F5 has 2 Mo at 2.06 Å (178° apart).", "The strongest bonds, judged by their lengths, form separate Mo₄F₂₀ groups, and the shortest contact between those is F–F at 2.65 Å.", "Formation energy: −2.665 eV per atom, from bcc Mo (space group Im-3m) and F₂ molecules.", "Magnetism: ferrimagnetic, with no net moment. Its opposed Mo moments are equal, as in an antiferromagnet, and it counts as ferrimagnetic only because no symmetry relates their sites. Spins are opposed in all of the Mo1–Mo2 pairs at 4.12 Å and in all at 4.92 Å. The pairs that F bridges at over 140° are Mo–F–Mo at 4.12 Å (178°), all opposed. The moments within atomic spheres, whose radii are about 0.4 of each atom's shortest bond and so grow with it, are Mo1 0.49, Mo2 −0.48, F4 0.06, F6 −0.06 μB.", "No state is clearly lower than this one, of those found from 15 collinear starts. On the structure relaxed from parallel spins, rougher runs with fewer k-points give the states these energies in meV per Mo, by the share of pairs that are opposed: all of Mo1–Mo2 at 4.14 Å, none at 4.92 Å and all of Mo1–Mo1 at 5.14 Å, −28; all of Mo1–Mo2 at 4.14 Å, half at 4.92 Å and all of Mo1–Mo1 at 5.14 Å, −28; this order (all of Mo1–Mo2 at 4.14 Å, all at 4.92 Å and none of Mo1–Mo1 at 5.14 Å), −28; parallel, 0. With each relaxed and with the full k-points, this state lies 29 meV per Mo below parallel spins. The list leaves out further states, from −28 up.", "Band gap (r²SCAN): 0.78 eV, direct, at the zone-boundary point k = (0.5, 0.5, −0.5). Both edges belong to the spin of the negative moments. The valence bands are as high at Γ, to within 0.01 eV. Here k is in the reciprocal axes of the conventional cell."]}, "run_times": {"this_calculation": ["ABINIT, r²SCAN single point, 22 runs: from 9.8 min (24 atoms, 16 k-points, spin-polarised, light settings) to 92 min (48 atoms, 48 k-points, spin-polarised) on 16 vCPUs (AMD EPYC), summing to 10 h.", "The learned potential PET-OMat, finite-difference Hessian to precondition DFT's relaxation, 7 runs: from 11 s (24 atoms) to 16 s (48 atoms) on 4 vCPUs (AMD EPYC), summing to 98 s.", "ABINIT, r²SCAN relaxation, 6 runs (spin-polarised): from 79 min (24 atoms, 54 k-points, 3 steps) to 5.6 h (48 atoms, 16 k-points, 5 steps) on 16 vCPUs, summing to 17 h.", "ABINIT, r²SCAN relaxation, unfinished (48 atoms, 20 k-points, spin-polarised): 8.0 h on 16 vCPUs (AMD EPYC).", "ABINIT, r²SCAN single point with band energies (24 atoms, 96 k-points, bands at 174 k-points, spin-polarised): 52 min on 16 vCPUs (Intel Xeon).", "Together these used 571 vCPU-hours."]}}